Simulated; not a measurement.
{"formula": "Mn2Fe", "space_group": "C2/c", "property": "surface energy and work function", "of": {"face": "(0 0 1)", "termination": "Mn2Fe, with Mn2Fe at 2.15 Å beneath it as cut"}, "method": {"name": "r²SCAN on a slab", "program": "dft", "known_error": "In our r²SCAN tests on four faces of Fe and Ni, work functions were 0.25 to 1.0 eV too low, and Fe's mean surface energy matched measurement; other magnets' are untested."}, "notes": ["The slab was started in the crystal's magnetic order, and no other was tried at the face.", "The surface stress is rough: in our test on one face of a metal, it went from 0.8 to 1.9 N/m with the mesh and the thickness.", "The moments are sizes, for each element's outermost atoms, however deep those lie. Each is within a sphere whose radius is about 0.4 of its atom's shortest bond, so a change in that bond at the face changes the value by that alone.", "The cut breaks 22.1 Mn–Fe (2.60 to 2.64 Å), 22.1 Mn–Mn (2.58 to 2.70 Å) and 5.5 Fe–Fe (2.53 Å) bonds per nm², for the two new faces together.", "The slab is bare and stoichiometric. A learned potential (PET-OMat) chose its cut and starting positions, from which r²SCAN relaxed it. A reconstruction may have been missed, and no other thickness was tried.", "The remaining notes are on the crystal's structure and ground state.", "r²SCAN puts the magnetic metals Cr, Fe and Co too low in energy beside many of their compounds, so one that has been made can seem unstable, most of all where that element is among its competing phases.", "r²SCAN can give a metal moments that are too large, or that the real one lacks, and can choose the wrong order.", "r²SCAN's large moments on Mn made several metals' volumes over 5% too large in our tests."], "caution": "The crystal's structure or ground state is in some doubt; see the notes after the results.", "values": {"surface_energy_J_per_m2": 1.99, "work_function_eV": 4.64, "tensile_surface_stress_averaged_over_directions_N_per_m": 0.0, "outer_atoms_move_out_from_slab_middle_A": {"Mn": 0.06, "Fe": -0.14}, "moment_within_spheres_of_topmost_atoms_μB": {"Mn": 3.76, "Fe": 2.73}, "their_moment_within_spheres_in_the_crystal_μB": {"Mn": 3.44, "Fe": 2.27}}, "structure": {"cell": {"a": 7.988, "b": 4.529, "c": 5.03, "beta": 121.46}, "sites": [["Mn", "8f", 0.1669, 0.0885, 0.252], ["Fe", "4e", 0, 0.579, 0.25]], "relaxed_in": "r²SCAN", "starting_structure": "a calculated one from the Alexandria database", "slab": {"atoms": 36, "thickness_A": 12.9, "surface_cell": {"a": 4.68, "b": 7.72, "gamma": 89.6}}}, "ground_state": {"method": "r²SCAN", "program": "dft", "energy_above_hull_meV_per_atom": 133, "magnetic_order": "antiferromagnetic"}, "notes_on_the_results": {"notes": ["The remaining notes are on the crystal's structure and ground state.", "Another structure of this formula, one from Alexandria in space group I4/mmm, lies 83 meV per atom below the crystal.", "In its magnetic order, a distortion strains the crystal by up to 2.4% and shifts atoms by up to 0.05 Å, which is averaged out in the structure that is given."]}, "run_times": {"this_property": ["The learned potential PET-OMat, first guess at the structure, which DFT may not use (12 atoms): 8 s on 4 vCPUs (Intel Xeon).", "The learned potential PET-OMat, screening and relaxations of candidate slabs, 3 runs (at most 96 atoms): from 57 s (1 face) to 93 s (14 faces) on 16 vCPUs, summing to 3.5 min.", "r²SCAN relaxation in a fixed cell, 3 runs (36 atoms, 40 k-points, spin-polarised, cell with vacuum): from 74 s (6 steps) to 3.4 min (8 steps) on 16 vCPUs, summing to 5.9 min.", "r²SCAN single point, 6 runs (spin-polarised): from 40 s (12 atoms, 1,344 k-points) to 3.5 min (36 atoms, 84 k-points, cell with vacuum) on 16 vCPUs, summing to 12 min.", "Together these used 5.6 vCPU-hours.", "These runs were for 3 cuts of its faces together."]}}